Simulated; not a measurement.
{"series": "Core levels of the products of the adsorption of the methylsilanes on dried amorphous SiO₂, with strained, exposed Si and 1.4 free OH per nm²", "what_changes": "the number of methyl groups", "about": "These values are gathered from the members' own records, and the series may have further members that aren't given here. A pair of members is compared in the methods that have both. The methods disagree on it if two put it in opposite orders, each by more than any stated margin, and it's otherwise too close to tell if one is within that margin. Signs are counted likewise. A percentage is null where the mean size is within the margin. Agreement between methods doesn't show that they're right.", "quantities": [{"quantity": "Si 2p3/2 binding energy from the clean face's vacuum level, in eV", "methods_and_checks": ["Plane-wave PAW DFT in VASP 6.6.1, as the difference of total energies with and without a core hole, corrected on a surface for the hole's periodic images. Each functional takes the same structure, which r²SCAN+rVV10 in our DFT code relaxed, mostly from a learned potential's proposal. Each element's binding energies are tied to one measured line, so the functionals' agreement on their size shows little, and it's their changes between members that test them. The runs have a frozen core, and on our test molecules r²SCAN's 2p shifts of Al, Si, P and S were on average 6 to 7% larger than all-electron PySCF's, by up to 0.6 eV, and some metals' were off by as large a share or more. A small shift whose initial- and final-state parts nearly cancel can be off by a larger one. A member with unlike atoms of an element gives the sort that its note names. Unless the quantity names an element, that atom can be of another element from one member to the next, as the one that binds comes first. Outside metals each face has its own zero, its vacuum level, so a change of binding energy between faces includes that of their potentials, and spectra wouldn't show it as it stands. Members can differ in their site and coverage, and their own records have the known errors."], "members": [{"member": "SiH4", "note": "2p3/2 of Si in SiH3, bonded to 3 H, and to O of the surface; its sort is unchecked against measurements", "r²SCAN": 107.71, "HSE06": 107.75, "PBEsol": 107.61}, {"member": "SiHMe3", "note": "2p3/2 of Si in C3H9Si, bonded to 3 C, and to O of the surface; its sort is unchecked against measurements", "r²SCAN": 106.56, "HSE06": 106.58, "PBEsol": 106.5}], "agreement": {"margin": 0.1, "all methods": {"on_each_member's_sign": {"agree": 2, "disagree": 0}, "on_each_pair's_order": {"agree": 1, "disagree": 0}}, "HSE06 against r²SCAN": {"on_each_member's_sign": {"agree": 2, "disagree": 0}, "on_each_pair's_order": {"agree": 1, "disagree": 0}, "mean_difference": 0.03, "mean_absolute_difference_as_percent_of_the_mean_size": 0.0, "mean_absolute_difference_in_changes_between_members_as_percent_of_their_mean_size": 1.7}, "PBEsol against r²SCAN": {"on_each_member's_sign": {"agree": 2, "disagree": 0}, "on_each_pair's_order": {"agree": 1, "disagree": 0}, "mean_difference": -0.08, "mean_absolute_difference_as_percent_of_the_mean_size": 0.1, "mean_absolute_difference_in_changes_between_members_as_percent_of_their_mean_size": 3.5}}}, {"quantity": "shift of the named atom's line from the free molecule's, in eV", "methods_and_checks": ["Plane-wave PAW DFT in VASP 6.6.1, as the difference of total energies with and without a core hole, corrected on a surface for the hole's periodic images. Each functional takes the same structure, which r²SCAN+rVV10 in our DFT code relaxed, mostly from a learned potential's proposal. Each element's binding energies are tied to one measured line, so the functionals' agreement on their size shows little, and it's their changes between members that test them. The runs have a frozen core, and on our test molecules r²SCAN's 2p shifts of Al, Si, P and S were on average 6 to 7% larger than all-electron PySCF's, by up to 0.6 eV, and some metals' were off by as large a share or more. A small shift whose initial- and final-state parts nearly cancel can be off by a larger one. A member with unlike atoms of an element gives the sort that its note names. Unless the quantity names an element, that atom can be of another element from one member to the next, as the one that binds comes first. Outside metals each face has its own zero, its vacuum level, so a change of binding energy between faces includes that of their potentials, and spectra wouldn't show it as it stands. Members can differ in their site and coverage, and their own records have the known errors."], "members": [{"member": "SiH4", "note": "2p3/2 of Si in SiH3, bonded to 3 H, and to O of the surface; counted from free SiH4's Si bonded to 4 H; its sort is unchecked against measurements", "r²SCAN": 0.61, "HSE06": 0.65, "PBEsol": 0.51}, {"member": "SiHMe3", "note": "2p3/2 of Si in C3H9Si, bonded to 3 C, and to O of the surface; counted from free SiHMe3's Si bonded to H and 3 C; its sort is unchecked against measurements", "r²SCAN": 0.59, "HSE06": 0.6, "PBEsol": 0.51}], "agreement": {"margin": 0.1, "all methods": {"on_each_member's_sign": {"agree": 2, "disagree": 0}, "on_each_pair's_order": {"agree": 0, "disagree": 0, "too_close_to_tell": 1}}, "HSE06 against r²SCAN": {"on_each_member's_sign": {"agree": 2, "disagree": 0}, "on_each_pair's_order": {"agree": 0, "disagree": 0, "too_close_to_tell": 1}, "mean_difference": 0.025, "mean_absolute_difference_as_percent_of_the_mean_size": 4.2, "mean_absolute_difference_in_changes_between_members_as_percent_of_their_mean_size": null}, "PBEsol against r²SCAN": {"on_each_member's_sign": {"agree": 2, "disagree": 0}, "on_each_pair's_order": {"agree": 0, "disagree": 0, "too_close_to_tell": 1}, "mean_difference": -0.09, "mean_absolute_difference_as_percent_of_the_mean_size": 15.0, "mean_absolute_difference_in_changes_between_members_as_percent_of_their_mean_size": null}}}, {"quantity": "shift from the substrate's own line, of a surface atom that the species has changed, in eV", "methods_and_checks": ["Plane-wave PAW DFT in VASP 6.6.1, as the difference of total energies with and without a core hole, corrected on a surface for the hole's periodic images. Each functional takes the same structure, which r²SCAN+rVV10 in our DFT code relaxed, mostly from a learned potential's proposal. Each element's binding energies are tied to one measured line, so the functionals' agreement on their size shows little, and it's their changes between members that test them. The runs have a frozen core, and on our test molecules r²SCAN's 2p shifts of Al, Si, P and S were on average 6 to 7% larger than all-electron PySCF's, by up to 0.6 eV, and some metals' were off by as large a share or more. A small shift whose initial- and final-state parts nearly cancel can be off by a larger one. A member with unlike atoms of an element gives the sort that its note names. Unless the quantity names an element, that atom can be of another element from one member to the next, as the one that binds comes first. Outside metals each face has its own zero, its vacuum level, so a change of binding energy between faces includes that of their potentials, and spectra wouldn't show it as it stands. Members can differ in their site and coverage, and their own records have the known errors."], "members": [{"member": "SiH4", "note": "1s of surface O bonded to Si, and to Si of the species; its sort is unchecked against measurements", "r²SCAN": 0.09, "HSE06": 0.06, "PBEsol": 0.1}, {"member": "SiHMe3", "note": "1s of surface O bonded to Si, and to Si of the species; its sort is unchecked against measurements", "r²SCAN": -0.73, "HSE06": -0.77, "PBEsol": -0.72}], "agreement": {"margin": 0.1, "all methods": {"on_each_member's_sign": {"agree": 1, "disagree": 0, "too_close_to_tell": 1}, "on_each_pair's_order": {"agree": 1, "disagree": 0}}, "HSE06 against r²SCAN": {"on_each_member's_sign": {"agree": 1, "disagree": 0, "too_close_to_tell": 1}, "on_each_pair's_order": {"agree": 1, "disagree": 0}, "mean_difference": -0.035, "mean_absolute_difference_as_percent_of_the_mean_size": 8.5, "mean_absolute_difference_in_changes_between_members_as_percent_of_their_mean_size": 1.2}, "PBEsol against r²SCAN": {"on_each_member's_sign": {"agree": 1, "disagree": 0, "too_close_to_tell": 1}, "on_each_pair's_order": {"agree": 1, "disagree": 0}, "mean_difference": 0.01, "mean_absolute_difference_as_percent_of_the_mean_size": 2.4, "mean_absolute_difference_in_changes_between_members_as_percent_of_their_mean_size": 0.0}}}]}